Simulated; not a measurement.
{"formula": "Ca3Tl", "space_group": "Fm-3m", "property": "surface energy and work function", "of": {"face": "(1 0 0)", "termination": "half a plane of Ca, with CaTl at 2.01 Å beneath it as cut"}, "method": {"name": "r²SCAN on a slab", "program": "dft", "known_error": "In our r²SCAN tests, work functions were 0.2 eV too low on average and up to 0.7 (37 faces of 16 crystals), and five elements' mean surface energies within 21% of measurement; compounds' are untested."}, "notes": ["The surface stress is rough: in our test on one face of a metal, it went from 0.8 to 1.9 N/m with the mesh and the thickness.", "The cut leaves half of one plane on each side, and a face that ends in a whole plane can have very different values.", "The cut breaks 24.7 Ca–Ca (3.49 to 4.02 Å) and 18.5 Ca–Tl (3.49 to 4.02 Å) bonds per nm², for the two new faces together.", "The slab is bare and stoichiometric. A learned potential (PET-OMat) chose its cut and starting positions, from which r²SCAN relaxed it, with its middle held. A reconstruction may have been missed, and no other thickness was tried.", "The values leave out spin–orbit coupling.", "The remaining notes are on the crystal's structure and ground state.", "A real form can lie above another if it is made at high pressure or temperature. DFT can also misrank two forms, as r²SCAN puts rutile above anatase, and hcp Co above bcc."], "caution": "Some of these results are doubtful; see the notes after them.", "values": {"surface_energy_J_per_m2": 0.36, "work_function_eV": 3.13, "tensile_surface_stress_averaged_over_directions_N_per_m": 1.7, "outer_atoms_move_out_from_slab_middle_A": {"Ca": -0.41}}, "structure": {"cell": {"a": 8.05}, "sites": [["Ca", "4a", 0, 0, 0], ["Ca", "8c", 0.25, 0.25, 0.25], ["Tl", "4b", 0.5, 0.5, 0.5]], "relaxed_in": "r²SCAN", "starting_structure": "a calculated one from the Materials Project", "slab": {"atoms": 32, "thickness_A": 16.1, "surface_cell": {"a": 8.05, "b": 8.05, "gamma": 90.0}}}, "ground_state": {"method": "r²SCAN", "program": "dft", "energy_above_hull_meV_per_atom": 150, "magnetic_order": "none"}, "notes_on_the_results": {"notes": ["Relaxing moves Ca atoms by up to 2.1 Å, so the values are of a face that has rearranged, and may no longer end as it was cut.", "The atoms of so soft a crystal can stay where the learned potential left them, with forces under the limit, so the outer atoms' moves are unsure.", "The remaining notes are on the crystal's structure and ground state.", "Another structure of this formula, one from OQMD in space group P6_3cm, lies 136 meV per atom below the crystal."]}, "run_times": {"this_property": ["The learned potential PET-OMat, first guess at the structure, which DFT may not use (4 atoms): 8 s on 4 vCPUs (Intel Xeon).", "The learned potential PET-OMat, screening and relaxations of candidate slabs, 3 runs (at most 112 atoms): from 34 s (1 face) to 3.5 min (9 faces) on 16 vCPUs, summing to 5.0 min.", "r²SCAN relaxation in a fixed cell, 5 runs (cell with vacuum): from 14 s (12 atoms, 49 k-points, 5 steps) to 78 s (24 atoms, 28 k-points, 6 steps) on 16 vCPUs, summing to 3.5 min.", "r²SCAN single point, 5 runs: from 16 s (20 atoms, 70 k-points, cell with vacuum) to 63 s (24 atoms, 60 k-points, cell with vacuum) on 16 vCPUs, summing to 3.2 min.", "r²SCAN single point, 4 runs: from 65 s (8 atoms, 833 k-points) to 2.0 min (4 atoms, 1,610 k-points) on 4 vCPUs (Intel Xeon), summing to 5.5 min.", "Together these used 3.5 vCPU-hours.", "These runs were for 5 cuts of its faces together."]}}